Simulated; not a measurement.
{"formula": "Sr6Bi2SbP", "space_group": "P2_1/c", "property": "Mössbauer parameters", "of": {"nucleus": "121Sb"}, "method": {"name": "r²SCAN+rVV10", "program": "dft", "known_error": "In our tests its isomer shifts missed 16 measured ones by 0.5 mm/s on average, and its quadrupole couplings missed 83 measured ones of various elements, three of them Sb's, by 10% in the median."}, "notes": ["The parameters are for atoms at rest. Velocities are for the γ ray of 37.13 keV. The coupling is eQVzz, for the ground level's tabulated quadrupole moment Q of −543 mb (Stone, IAEA, INDC(NDS)-0833, 2021).", "The isomer shift is against InSb, from the density at the nucleus by a straight line that is fitted to the measured shifts of 16 sites. In our tests that line put InSb itself at +0.47 mm/s, and not at zero. How well it ranks similar crystals hasn't been tested.", "Spin–orbit coupling is left out, which can move the gradients at and beside Bi and Sb. In our tests it moved some heavy elements' by next to nothing, and Bi's in Bi₂Se₃ by over half.", "The remaining notes are on the crystal's structure and ground state.", "Without spin–orbit coupling, the gap in r²SCAN+rVV10 of a compound of Pb, Bi or Po can be far wider than the real one, as it is in PbTe and Bi₂Te₃.", "With spin–orbit coupling a gap in r²SCAN+rVV10 is usually too narrow, so it needn't be nearer the real one than the gap without."], "structure": {"cell": {"a": 8.026, "b": 8.592, "c": 13.94, "beta": 124.91}, "sites": [["Sr", "4e", 0.1341, 0.182, 0.438], ["Sr", "4e", 0.2558, 0.7004, 0.4325], ["Sr", "4e", 0.3921, 0.0618, 0.2594], ["Bi", "4e", 0.2242, 0.0768, 0.7485], ["Sb", "2a", 0, 0, 0], ["P", "2d", 0.5, 0, 0.5]], "relaxed_in": "r²SCAN+rVV10", "starting_structure": "a calculated one from the Alexandria database"}, "values": {"sites": {"Sb": {"isomer_shift_mm_per_s": 1.31, "quadrupole_coupling_mm_per_s": -3.36, "Vzz_1e21_V_per_m2": 7.66, "asymmetry": 0.74, "Vzz_axis": "at 52° to its shortest bond (to Sr)"}}}, "ground_state": {"method": "r²SCAN+rVV10", "program": "dft", "energy_above_hull_meV_per_atom": 45, "magnetic_order": "none"}, "notes_on_the_results": {"notes": ["By Löwdin's projections, Sb's valence shell holds 1.46 s and 4.12 p electrons, of which the p orbital along the axis of Vzz holds 1.35 electrons, and the two across it 1.39 each on average. These counts move charge from anions to cations, so they compare only between sites with like neighbours, and to about 0.03 electron. In our tests an imbalance of under 0.2 electron followed the gradient poorly. In a few test crystals an s electron was worth about −19 mm/s of shift, and a p electron +1."]}, "run_times": {"this_property": ["r²SCAN+rVV10 single point with electric field gradients (20 atoms, 60 k-points): 21 s on 16 vCPUs (AMD EPYC).", "r²SCAN+rVV10 single point (20 atoms, 60 k-points): 36 s on 16 vCPUs (AMD EPYC).", "Together these used 15 vCPU-minutes."]}}